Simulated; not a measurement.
{"formula": "KUGeO5", "space_group": "C2/c", "property": "band gap", "method": {"name": "HSE06, without phonons or spin–orbit coupling", "program": "dft", "known_error": "We have no test on such magnets, and in our tests on four magnetic dioxides of actinides HSE06 missed the measured gap by 0.3 eV on average."}, "notes": ["Spin–orbit coupling, which is left out, splits a partly filled f shell, and may change this gap markedly.", "The remaining notes are on the crystal's structure and ground state.", "The ground state's moments on uranium are the spins alone, without the orbital moments that spin–orbit coupling brings. The real moments on uranium, and their order, may be quite different, or they may vanish.", "r²SCAN+U can choose the wrong magnetic order, or give one to a crystal that really has none."], "values": {"band_gap_eV": 3.88, "gap_type": "direct", "valence_top_at": "Γ", "conduction_bottom_at": "Γ", "least_direct_gap_eV": 3.88, "band_gap_with_spin_orbit_eV": null, "sizes_of_the_largest_moments_within_atomic_spheres_μB": {"U": 0.87}}, "structure": {"cell": {"a": 7.327, "b": 9.648, "c": 7.947, "beta": 114.98}, "sites": [["K", "4e", 0, 0.3342, 0.25], ["U", "4a", 0, 0, 0], ["Ge", "4e", 0, 0.6861, 0.25], ["O", "4e", 0, 0.0663, 0.25], ["O", "8f", 0.089, 0.2079, 0.6196], ["O", "8f", 0.1913, 0.4249, 0.898]], "relaxed_in": "r²SCAN+U (U = 1 eV on uranium)", "starting_structure": "a calculated one from the Alexandria database"}, "ground_state": {"method": "r²SCAN+U", "program": "dft", "energy_above_hull_meV_per_atom": 5, "band_gap_eV": 2.49, "band_gap_with_spin_orbit_eV": 2.23, "magnetic_order": "antiferromagnetic"}, "notes_on_the_results": {"notes": ["HSE06 with spin–orbit coupling isn't set up here for magnets. The change that the coupling makes in r²SCAN+U would leave a gap of 3.61 eV, but what it does to this partly filled shell there needn't hold in HSE06."]}, "run_times": {"this_property": ["HSE06 single point with band energies, 2 runs (16 atoms, 30 k-points, spin-polarised): 3.4 min (bands at 6 k-points) and 8.5 min (bands at 8 k-points) on 16 vCPUs.", "PBEsol+U single point, 2 runs (16 atoms, 12 k-points, spin-polarised): 15 to 24 s each on 4 vCPUs (Intel Xeon).", "PBEsol+U search for the lowest filling of the orbitals (16 atoms, 12 k-points, spin-polarised, light settings): 61 s on 4 vCPUs (Intel Xeon).", "Together these used 3.3 vCPU-hours."]}}